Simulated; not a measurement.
{"formula": "Cr4GaAlC2", "space_group": "P-6m2", "property": "magnetic ground state among collinear orders", "method": {"name": "r²SCAN", "program": "dft", "known_error": "On metals of V to Ni other than oxides and halides in our tests, it told rightly whether a magnet has a net moment or is an antiferromagnet in 82 of 96, made strong magnets' net moments 14% too large on average, and gave moments to 13 of 22 that have no magnetic order. Its competing phases and elements may have used any of our builds. Put on one zero, their energies agreed within 0.13 meV per atom in nine of ten, but about one magnetic run in fifty ended in another state."}, "notes": ["The moments are spins alone, and a site's is that within a sphere whose radius is about 0.4 of its atom's shortest bond.", "A label such as Cr1 counts that element's sites, in the structure's order.", "r²SCAN puts the magnetic metals Cr, Fe and Co too low in energy beside many of their compounds, so one that has been made can seem unstable, most of all where that element is among its competing phases.", "Plain r²SCAN's moments in the antiferromagnetic metals that we tested were about right where the measured ones are large, but 1 to 2 μB too high where those are about 2 μB or less. Plain r²SCAN also gives moments, small or large, to many metals that have no magnetic order."], "caution": "Some of these results are doubtful; see the notes after them.", "values": {"magnetic_order": "antiferromagnetic", "kind_of_order_is_decided_in_this_method": true, "net_moment_μB_per_formula_unit": 0.0, "site_moments_μB": {"Cr1": [1.34, -1.34], "Cr2": [1.42, -1.42], "Ga": [0.03, -0.03], "Al": [0.03, -0.03], "C": [0.1, -0.1]}, "list_of_orders": [{"order": "the ground state's order (spins opposed in 2/3 of the Cr1–Cr2 pairs at 2.69 Å, none of the Cr1–Cr1 pairs at 4.17 Å and none of the Cr2–Cr2 pairs at 4.20 Å)", "energy_meV_per_magnetic_atom": -52}, {"order": "spins opposed in all of the Cr1–Cr2 pairs at 2.69 Å, none of the Cr1–Cr1 pairs at 4.17 Å and none of the Cr2–Cr2 pairs at 4.20 Å (1.7 μB on Cr)", "energy_meV_per_magnetic_atom": -28}, {"order": "spins opposed in 2/3 of the Cr1–Cr2 pairs at 2.69 Å, none of the Cr1–Cr1 pairs at 4.17 Å and all of the Cr2–Cr2 pairs at 4.20 Å", "energy_meV_per_magnetic_atom": -10.8}, {"order": "parallel spins", "energy_meV_per_magnetic_atom": 0}]}, "structure": {"cell": {"a": 2.867, "c": 12.709}, "sites": [["Cr", "2g", 0, 0, 0.3348], ["Cr", "2h", "1/3", "2/3", 0.1628], ["Ga", "1a", 0, 0, 0], ["Al", "1d", "1/3", "2/3", 0.5], ["C", "2i", "2/3", "1/3", 0.2488]], "relaxed_in": "r²SCAN", "starting_structure": "a calculated one from the Materials Project"}, "ground_state": {"method": "r²SCAN", "program": "dft", "energy_above_hull_meV_per_atom": 1}, "notes_on_the_results": {"notes": ["By their coarse meshes of k-points, the list's energies can be several meV off.", "Spins are opposed in 2/3 of the Cr1–Cr2 pairs at 2.74 Å and in 2/3 of the Cr1–Cr1 pairs at 2.87 Å. The spins form alternating (110) layers, 1.4 Å apart.", "This is the lowest state found from 25 collinear starts. The list's distances and energies, per Cr, are from rougher runs with fewer k-points, on the structure relaxed from parallel spins. With the two compared states relaxed and with the full k-points, this state lies 74 meV per Cr below parallel spins. The list leaves out further states, from −7.2 up.", "In its magnetic order, a distortion strains the crystal by up to 0.4% and shifts atoms by up to 0.04 Å, which is averaged out in the structure that is given."]}}